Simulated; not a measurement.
{"formula": "Cu(HSeO3)2", "space_group": "P2_1/c", "property": "infrared spectrum", "method": {"name": "r²SCAN, from the harmonic vibrations at Γ and the Born charges, with those charges from Berry phases, and with the electronic permittivity in HSE06", "program": "dft", "known_error": "In our tests of r²SCAN on 200 measured infrared and Raman lines of 41 crystals, half of the frequencies were within 1.6% and nine in ten within 7%, soft ones worst, but no intensity was compared with a measurement; none of those tests was on a magnet."}, "notes": ["In our tests HSE06's electronic permittivity was 5% below the measured one in MnO, and 7 to 25% below PBEsol+U's in four oxides.", "By symmetry, the optical modes are 15Ag + 15Bg, seen in Raman spectra alone; and 17Au + 16Bu, seen in infrared spectra alone.", "Only a few kinds of bond are examined in naming a mode's motion, so it may also stretch others.", "The lines are at their harmonic, transverse frequencies. Stability away from Γ wasn't calculated. Intensities are areas, averaged over directions and for a mole of the formula as it's written. A relative one has the largest as 100, and is null where symmetry forbids the line. Brackets give the direction of the field that is absorbed. Only the main shares of the kinetic energy are given.", "Harmonic stretches of bonds to H lie several per cent above the real ones.", "The remaining notes are on the crystal's structure and ground state.", "r²SCAN can choose the wrong magnetic order, or give one to a crystal that really has none."], "caution": "The crystal's structure or ground state is in some doubt; see the notes after the results.", "structure": {"cell": {"a": 5.855, "b": 7.327, "c": 8.584, "beta": 131.21}, "sites": [["Cu", "2a", 0, 0, 0], ["H", "4e", 0.0722, 0.0961, 0.6662], ["Se", "4e", 0.3628, 0.6669, 0.2857], ["O", "4e", 0.0809, 0.7375, 0.0375], ["O", "4e", 0.1657, 0.0167, 0.7898], ["O", "4e", 0.4205, 0.0498, 0.2433]], "relaxed_in": "r²SCAN", "starting_structure": "a calculated one from the Materials Project"}, "values": {"infrared_active_lines": 33, "strongest_line_cm-1": 3098, "its_intensity_km_per_mol": 3221, "total_intensity_km_per_mol": 9541, "highest_polar_longitudinal_frequency_cm-1": 3160, "lines": [{"frequency_cm-1": 56, "symmetry": "Au (∥ b)", "relative_intensity": 0, "raman_active": false, "kinetic_energy": "Cu 40%, Se 30%, O 29%"}, {"frequency_cm-1": 65, "symmetry": "Bg", "relative_intensity": null, "raman_active": true, "kinetic_energy": "Se 62%, O 38%", "motion": "shifts HSeO₃ groups"}, {"frequency_cm-1": 79, "symmetry": "Au (∥ b)", "relative_intensity": 0, "raman_active": false, "kinetic_energy": "Se 58%, O 40%", "motion": "shifts HSeO₃ groups"}, {"frequency_cm-1": 86, "symmetry": "Ag", "relative_intensity": null, "raman_active": true, "kinetic_energy": "Se 60%, O 39%", "motion": "shifts HSeO₃ groups"}, {"frequency_cm-1": 90, "symmetry": "Bg", "relative_intensity": null, "raman_active": true, "kinetic_energy": "O 91%", "motion": "turns HSeO₃ groups"}, {"frequency_cm-1": 91, "symmetry": "Bu (⊥ b)", "relative_intensity": 0, "raman_active": false, "kinetic_energy": "O 68%, Se 19%", "motion": "turns HSeO₃ groups"}, {"frequency_cm-1": 112, "symmetry": "Bu (⊥ b)", "relative_intensity": 0, "raman_active": false, "kinetic_energy": "O 45%, Se 39%, Cu 16%"}, {"frequency_cm-1": 116, "symmetry": "Au (∥ b)", "relative_intensity": 0, "raman_active": false, "kinetic_energy": "Cu 43%, Se 33%, O 24%"}, {"frequency_cm-1": 120, "symmetry": "Ag", "relative_intensity": null, "raman_active": true, "kinetic_energy": "Se 69%, O 31%", "motion": "shifts HSeO₃ groups"}, {"frequency_cm-1": 128, "symmetry": "Bg", "relative_intensity": null, "raman_active": true, "kinetic_energy": "Se 70%, O 29%", "motion": "shifts HSeO₃ groups"}, {"frequency_cm-1": 129, "symmetry": "Ag", "relative_intensity": null, "raman_active": true, "kinetic_energy": "O 54%, Se 45%", "motion": "shifts HSeO₃ groups"}, {"frequency_cm-1": 145, "symmetry": "Bu (⊥ b)", "relative_intensity": 1, "raman_active": false, "kinetic_energy": "Cu 75%"}, {"frequency_cm-1": 147, "symmetry": "Bg", "relative_intensity": null, "raman_active": true, "kinetic_energy": "Se 73%, O 27%", "motion": "shifts HSeO₃ groups"}, {"frequency_cm-1": 154, "symmetry": "Au (∥ b)", "relative_intensity": 0, "raman_active": false, "kinetic_energy": "O 78%, Cu 16%", "motion": "turns HSeO₃ groups"}, {"frequency_cm-1": 180, "symmetry": "Bu (⊥ b)", "relative_intensity": 0, "raman_active": false, "kinetic_energy": "O 52%, Se 26%, Cu 21%"}, {"frequency_cm-1": 190, "symmetry": "Ag", "relative_intensity": null, "raman_active": true, "kinetic_energy": "O 57%, Se 41%"}, {"frequency_cm-1": 199, "symmetry": "Au (∥ b)", "relative_intensity": 0, "raman_active": false, "kinetic_energy": "Cu 68%, O 24%"}, {"frequency_cm-1": 200, "symmetry": "Ag", "relative_intensity": null, "raman_active": true, "kinetic_energy": "O 88%", "motion": "turns HSeO₃ groups"}, {"frequency_cm-1": 222, "symmetry": "Bg", "relative_intensity": null, "raman_active": true, "kinetic_energy": "O 92%", "motion": "turns HSeO₃ groups"}, {"frequency_cm-1": 232, "symmetry": "Bu (⊥ b)", "relative_intensity": 2, "raman_active": false, "kinetic_energy": "Cu 52%, O 38%"}, {"frequency_cm-1": 235, "symmetry": "Au (∥ b)", "relative_intensity": 3, "raman_active": false, "kinetic_energy": "O 70%, Se 20%", "motion": "turns HSeO₃ groups"}, {"frequency_cm-1": 254, "symmetry": "Au (∥ b)", "relative_intensity": 0, "raman_active": false, "kinetic_energy": "Cu 62%, Se 21%, O 17%"}, {"frequency_cm-1": 257, "symmetry": "Ag", "relative_intensity": null, "raman_active": true, "kinetic_energy": "O 94%", "motion": "turns HSeO₃ groups"}, {"frequency_cm-1": 265, "symmetry": "Bu (⊥ b)", "relative_intensity": 3, "raman_active": false, "kinetic_energy": "Cu 46%, O 34%, Se 19%"}, {"frequency_cm-1": 280, "symmetry": "Bg", "relative_intensity": null, "raman_active": true, "kinetic_energy": "O 92%", "motion": "bends HSeO₃ groups"}, {"frequency_cm-1": 289, "symmetry": "Bu (⊥ b)", "relative_intensity": 0, "raman_active": false, "kinetic_energy": "O 86%", "motion": "bends HSeO₃ groups"}, {"frequency_cm-1": 301, "symmetry": "Au (∥ b)", "relative_intensity": 5, "raman_active": false, "kinetic_energy": "O 79%", "motion": "bends HSeO₃ groups"}, {"frequency_cm-1": 326, "symmetry": "Ag", "relative_intensity": null, "raman_active": true, "kinetic_energy": "O 87%", "motion": "bends HSeO₃ groups"}, {"frequency_cm-1": 341, "symmetry": "Bg", "relative_intensity": null, "raman_active": true, "kinetic_energy": "O 82%", "motion": "bends HSeO₃ groups"}, {"frequency_cm-1": 358, "symmetry": "Au (∥ b)", "relative_intensity": 0, "raman_active": false, "kinetic_energy": "O 89%", "motion": "bends HSeO₃ groups"}, {"frequency_cm-1": 366, "symmetry": "Bu (⊥ b)", "relative_intensity": 0, "raman_active": false, "kinetic_energy": "O 84%", "motion": "bends HSeO₃ groups"}, {"frequency_cm-1": 375, "symmetry": "Ag", "relative_intensity": null, "raman_active": true, "kinetic_energy": "O 95%", "motion": "bends HSeO₃ groups"}, {"frequency_cm-1": 418, "symmetry": "Bg", "relative_intensity": null, "raman_active": true, "kinetic_energy": "O 94%"}, {"frequency_cm-1": 448, "symmetry": "Bu (⊥ b)", "relative_intensity": 0, "raman_active": false, "kinetic_energy": "O 76%, Cu 20%", "motion": "stretches Cu–O"}, {"frequency_cm-1": 450, "symmetry": "Au (∥ b)", "relative_intensity": 4, "raman_active": false, "kinetic_energy": "O 73%, Cu 23%", "motion": "stretches Cu–O"}, {"frequency_cm-1": 494, "symmetry": "Bg", "relative_intensity": null, "raman_active": true, "kinetic_energy": "O 85%", "motion": "bends HSeO₃ groups"}, {"frequency_cm-1": 511, "symmetry": "Ag", "relative_intensity": null, "raman_active": true, "kinetic_energy": "O 84%", "motion": "bends HSeO₃ groups"}, {"frequency_cm-1": 530, "symmetry": "Au (∥ b)", "relative_intensity": 5, "raman_active": false, "kinetic_energy": "O 77%", "motion": "bends HSeO₃ groups"}, {"frequency_cm-1": 532, "symmetry": "Bu (⊥ b)", "relative_intensity": 9, "raman_active": false, "kinetic_energy": "O 76%", "motion": "bends HSeO₃ groups"}, {"frequency_cm-1": 604, "symmetry": "Ag", "relative_intensity": null, "raman_active": true, "kinetic_energy": "O 79%, Se 18%", "motion": "stretches Se–O"}, {"frequency_cm-1": 611, "symmetry": "Bg", "relative_intensity": null, "raman_active": true, "kinetic_energy": "O 80%, Se 18%", "motion": "stretches Se–O"}, {"frequency_cm-1": 614, "symmetry": "Bu (⊥ b)", "relative_intensity": 18, "raman_active": false, "kinetic_energy": "O 79%, Se 19%", "motion": "stretches Se–O"}, {"frequency_cm-1": 615, "symmetry": "Au (∥ b)", "relative_intensity": 7, "raman_active": false, "kinetic_energy": "O 79%, Se 19%", "motion": "stretches Se–O"}, {"frequency_cm-1": 708, "symmetry": "Ag", "relative_intensity": null, "raman_active": true, "kinetic_energy": "O 68%, Se 16%, H 16%", "motion": "stretches Se–O antisymmetrically"}, {"frequency_cm-1": 718, "symmetry": "Bu (⊥ b)", "relative_intensity": 21, "raman_active": false, "kinetic_energy": "O 70%, H 16%", "motion": "stretches Se–O antisymmetrically"}, {"frequency_cm-1": 721, "symmetry": "Au (∥ b)", "relative_intensity": 4, "raman_active": false, "kinetic_energy": "O 57%, H 32%", "motion": "stretches Se–O antisymmetrically"}, {"frequency_cm-1": 740, "symmetry": "Bg", "relative_intensity": null, "raman_active": true, "kinetic_energy": "H 57%, O 34%", "motion": "bends HSeO₃ groups"}, {"frequency_cm-1": 757, "symmetry": "Ag", "relative_intensity": null, "raman_active": true, "kinetic_energy": "H 72%, O 25%", "motion": "bends HSeO₃ groups"}, {"frequency_cm-1": 758, "symmetry": "Bu (⊥ b)", "relative_intensity": 22, "raman_active": false, "kinetic_energy": "H 75%, O 21%", "motion": "bends HSeO₃ groups"}, {"frequency_cm-1": 772, "symmetry": "Au (∥ b)", "relative_intensity": 13, "raman_active": false, "kinetic_energy": "H 54%, O 38%", "motion": "bends HSeO₃ groups"}, {"frequency_cm-1": 782, "symmetry": "Bg", "relative_intensity": null, "raman_active": true, "kinetic_energy": "O 57%, H 36%", "motion": "stretches Se–O"}, {"frequency_cm-1": 811, "symmetry": "Au (∥ b)", "relative_intensity": 0, "raman_active": false, "kinetic_energy": "O 84%", "motion": "stretches Se–O symmetrically"}, {"frequency_cm-1": 815, "symmetry": "Ag", "relative_intensity": null, "raman_active": true, "kinetic_energy": "O 85%", "motion": "stretches Se–O symmetrically"}, {"frequency_cm-1": 820, "symmetry": "Bu (⊥ b)", "relative_intensity": 8, "raman_active": false, "kinetic_energy": "O 88%", "motion": "stretches Se–O symmetrically"}, {"frequency_cm-1": 825, "symmetry": "Bg", "relative_intensity": null, "raman_active": true, "kinetic_energy": "O 86%", "motion": "stretches Se–O"}, {"frequency_cm-1": 1226, "symmetry": "Au (∥ b)", "relative_intensity": 2, "raman_active": false, "kinetic_energy": "H 94%", "motion": "bends HSeO₃ groups"}, {"frequency_cm-1": 1231, "symmetry": "Bu (⊥ b)", "relative_intensity": 2, "raman_active": false, "kinetic_energy": "H 94%", "motion": "bends HSeO₃ groups"}, {"frequency_cm-1": 1247, "symmetry": "Ag", "relative_intensity": null, "raman_active": true, "kinetic_energy": "H 94%", "motion": "bends HSeO₃ groups"}, {"frequency_cm-1": 1253, "symmetry": "Bg", "relative_intensity": null, "raman_active": true, "kinetic_energy": "H 93%", "motion": "bends HSeO₃ groups"}, {"frequency_cm-1": 3068, "symmetry": "Ag", "relative_intensity": null, "raman_active": true, "kinetic_energy": "H 94%", "motion": "stretches O–H"}, {"frequency_cm-1": 3075, "symmetry": "Bg", "relative_intensity": null, "raman_active": true, "kinetic_energy": "H 94%", "motion": "stretches O–H"}, {"frequency_cm-1": 3097, "symmetry": "Au (∥ b)", "relative_intensity": 64, "raman_active": false, "kinetic_energy": "H 94%", "motion": "stretches O–H"}, {"frequency_cm-1": 3098, "symmetry": "Bu (⊥ b)", "relative_intensity": 100, "raman_active": false, "kinetic_energy": "H 94%", "motion": "stretches O–H"}]}, "ground_state": {"method": "r²SCAN", "program": "dft", "energy_above_hull_meV_per_atom": 0, "magnetic_order": "antiferromagnetic"}, "notes_on_the_results": {"notes": ["The Born charges, as means over directions and each element's atoms, are 2.09 for Cu, 0.68 for H, 2.83 for Se and −1.52 for O. A line's dipole needn't follow from the mean Born charges, since their principal values run from 1.36 to 2.65 for Cu, from 0.11 to 1.61 for H, from 1.54 to 3.79 for Se and from −2.83 to −0.75 for O.", "The remaining notes are on the crystal's structure and ground state.", "Without a U, the gap in r²SCAN of a compound with moments on an open d shell can be several times too narrow."]}, "run_times": {"this_property": ["r²SCAN finite-difference Γ-point phonons with their ground state (44 atoms, 36 k-points, spin-polarised): 22 min on 16 vCPUs (AMD EPYC).", "r²SCAN single point with Berry-phase polarisation, 34 runs (44 atoms, 4×4×4 k-mesh, spin-polarised): 27 s to 1.9 min each on 16 vCPUs, summing to 50 min.", "HSE06 single point (44 atoms, 8 k-points, spin-polarised): 79 s on 16 vCPUs (Intel Xeon).", "HSE06 DFPT permittivity and Born charges with their ground state (44 atoms, 8 k-points, further k-points of its own for the field's response, spin-polarised): 14 min on 32 vCPUs (Intel Xeon).", "Together these used 27 vCPU-hours."]}}